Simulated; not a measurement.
{"conductor": "TiB2 (AlB2 type)", "boundary": "(22-41)[1-100] symmetric tilt boundary", "disorientation_deg": 26, "series": ["The resistance of grain boundaries in TiB2 (AlB2 type): symmetric tilt about [1-100]", "The resistance of grain boundaries in TiB2 (AlB2 type): twins by 180° about the boundary's normal", "The resistance of the (22-41)[1-100] symmetric tilt boundary in AlB2 type conductors"], "method": "Landauer transmission at zero bias between two semi-infinite perfect crystals, from plane-wave PAW DFT in our DFT code, in r²SCAN, PBEsol and LAK (the meta-GGA of Lebeda, Aschebrock and Kümmel), all on one structure. The junction's potential comes from a slab of 280 atoms, with about 25 Å or more of each crystal, k-points that span 57 Å or more, Fermi–Dirac occupations at 300 K and no search for lower electronic states. Each crystal's potential comes from a bulk run of its own. The plane waves fade out smoothly around 360 eV in r²SCAN, 330 eV in PBEsol and 570 eV in LAK. The conductance per area, G, is averaged over the electrons' energies at 300 K, with the atoms at rest, and is summed over 1,112 inequivalent k-points in r²SCAN, which the program refined. With G₁ and G₂ the perfect crystals' ballistic conductances, the specific resistance is 1/G − (1/G₁ + 1/G₂)/2, a formula that takes the arriving electrons' directions to be randomised. 1 fΩ m² is 10⁻¹⁵ Ω m². In r²SCAN, PBEsol and LAK we left out the program's second self-consistent run, at 300 K and on refined k-points.", "structure_found_by": "The clean boundary is flat, ordered and at 0 K. 550 trials on interatomic potentials, ranked by the learned potential PET-MAD, proposed its forms, at the crystal's own composition. r²SCAN relaxed the best in a periodic bicrystal, whose boundaries are about 13 Å apart, and this is the lowest that ended soundly, or the simplest that ties with it. It was then set between two perfect crystals at r²SCAN's lattice, which were held at the offset of that bicrystal's grains, and r²SCAN relaxed the 19 Å between them again, in a slab with about 7 Å or more of each.", "tests": "On 15 ordered grain boundaries in 11 conductors, 25 Å of each crystal in the slab changed the resistance by at most 0.5%. Relaxing a region about 10 Å thicker around each of those boundaries changed its resistance by at most 2%. As a second code, SIESTA with TBtrans repeated 200 of our smaller ordered boundaries in PBEsol, on the same structures and by the same formula. Of those, 95 had a guest, and 183 were drawn at random. It gave no result on 2 more. Our DFT code's whole resistance differed from SIESTA's by a median 1.3%, and by at most 20%.", "lab_check": "We found no usable measurement of the resistance of a boundary or fault in such a compound. On elemental metals' clean boundaries this method missed its lab check, as in earlier studies, since real polycrystals resisted up to several times as much.", "results": {"r²SCAN": {"specific_resistance_fOhm_m2": 2.97, "conductance_per_fOhm_m2": 0.1709, "perfect_crystal's_ballistic_conductance_per_fOhm_m2": 0.347, "percent_of_channels_reflected": 50.8, "program's_estimate_of_the_k_sum's_error_in_the_conductance_percent": 0.7}, "PBEsol": {"specific_resistance_fOhm_m2": 2.98, "conductance_per_fOhm_m2": 0.1697, "perfect_crystal's_ballistic_conductance_per_fOhm_m2": 0.343, "percent_of_channels_reflected": 50.5, "program's_estimate_of_the_k_sum's_error_in_the_conductance_percent": 0.7}, "LAK": {"specific_resistance_fOhm_m2": 2.84, "conductance_per_fOhm_m2": 0.1778, "perfect_crystal's_ballistic_conductance_per_fOhm_m2": 0.359, "percent_of_channels_reflected": 50.4, "program's_estimate_of_the_k_sum's_error_in_the_conductance_percent": 0.7}}, "range_across_methods_as_percent_of_their_mean": 4.8, "resistivity_that_one_such_boundary_across_a_line_every_10_nm_would_add_uOhm_cm": {"r²SCAN": 29.7, "PBEsol": 29.8, "LAK": 28.4}, "copper_calculated_likewise": {"boundary": "Σ5 (210)[001] symmetric tilt boundary", "specific_resistance_fOhm_m2": {"r²SCAN": 0.142, "PBEsol": 0.14, "LAK": 0.146}, "this_boundary's_over_that": {"r²SCAN": 21, "PBEsol": 21, "LAK": 19}}, "the_boundary": {"about": "In r²SCAN, for the clean boundary in the periodic bicrystal. A bond joins unlike atoms within 2.97 Å. An atom is disturbed if its neighbours lie, as a root mean square, over a tenth of the shortest bond from their places in either grain.", "lattice_constants_A": [3.025, 3.025, 3.222], "energy_J_m2": 2.776, "excess_volume_A3_per_A2": 0.17, "repeat's_area_A2": 34.7, "the_boundary's_plane_is": "a mirror", "disturbed_atoms_per_nm2": 51.9, "net_bonds_missing_per_nm2": 11.5, "shortest_distances_A": {"bicrystal": {"B–B": 1.69, "B–Ti": 2.22, "Ti–Ti": 2.69}, "bulk": {"B–B": 1.75, "B–Ti": 2.38, "Ti–Ti": 3.02}}}, "its_electrons": {"method": "r²SCAN", "percent_reflected_at_0.15_eV_below_the_Fermi_level_at_it_and_0.15_eV_above": [47, 51, 52], "least_and_most_Bader_charge_e": {"between_the_crystals": {"Ti": [1.41, 1.6], "B": [-0.79, -0.65]}, "in_the_lower_crystal": {"B": -0.77, "Ti": 1.54}}}, "structure": {"repeat_in_the_plane_A": [[5.2391, 0.0, 0.0], [2.6195, 6.6194, 0.0]], "lower_crystal": {"fills_the_heights_below_A": 3.215, "vectors_A": [[5.2391, 0.0, 0.0], [-2.6195, 6.6194, 0.0], [0.0, -3.1369, 0.7362]], "atoms_A": [["Ti", 1.31, 3.31, 6.343], ["B", 0.437, 2.087, 8.184], ["B", 2.183, 2.087, 8.184]]}, "atoms_between_A": [["Ti", 1.31, 2.614, 3.402], ["B", 3.055, 1.049, 3.768], ["B", 4.803, 1.049, 3.768], ["Ti", 3.929, 6.099, 4.134], ["B", 5.675, 4.533, 4.504], ["B", 2.183, 4.533, 4.504], ["Ti", 3.929, 2.963, 4.87], ["B", 5.676, 1.393, 5.241], ["B", 2.183, 1.393, 5.241], ["Ti", 6.549, 6.446, 5.613], ["B", 3.056, 4.877, 5.979], ["B", 4.803, 4.877, 5.979], ["Ti", 1.31, 3.308, 6.34], ["B", 4.802, 1.741, 6.709], ["B", 3.056, 1.741, 6.709], ["Ti", 1.31, 0.172, 7.087], ["B", 5.675, 5.216, 7.455], ["B", 2.184, 5.216, 7.455], ["Ti", 3.929, 3.652, 7.813], ["B", 5.675, 2.097, 8.177], ["B", 2.184, 2.097, 8.177], ["Ti", 3.929, 0.514, 8.552], ["B", 3.058, 5.543, 8.936], ["B", 4.8, 5.543, 8.936], ["Ti", 6.549, 4.001, 9.292], ["B", 4.806, 2.459, 9.642], ["B", 3.052, 2.459, 9.642], ["Ti", 1.31, 0.851, 10.009], ["B", 5.691, 5.867, 10.412], ["B", 7.406, 5.867, 10.412], ["Ti", 3.929, 4.323, 10.814], ["B", 2.188, 2.819, 11.13], ["B", 5.671, 2.819, 11.13], ["Ti", 3.929, 1.207, 11.342], ["B", 4.813, 6.235, 11.809], ["B", 3.045, 6.235, 11.809], ["B", 4.801, 2.957, 12.687], ["B", 3.057, 2.957, 12.687], ["Ti", 1.31, 1.502, 12.687], ["Ti", 6.549, 4.661, 12.687], ["B", 3.045, 6.235, 13.564], ["B", 4.813, 6.235, 13.564], ["Ti", 3.929, 1.207, 14.032], ["B", 2.188, 2.819, 14.244], ["B", 5.671, 2.819, 14.244], ["Ti", 3.929, 4.323, 14.559], ["B", 7.406, 5.867, 14.961], ["B", 5.691, 5.867, 14.961], ["Ti", 1.31, 0.851, 15.364], ["B", 3.052, 2.459, 15.731], ["B", 4.806, 2.459, 15.731], ["Ti", 6.549, 4.001, 16.081], ["B", 4.8, 5.543, 16.438], ["B", 3.058, 5.543, 16.438], ["Ti", 3.929, 0.514, 16.821], ["B", 2.184, 2.097, 17.197], ["B", 5.675, 2.097, 17.197], ["Ti", 3.929, 3.652, 17.56], ["B", 5.675, 5.216, 17.918], ["B", 2.184, 5.216, 17.918], ["Ti", 1.31, 0.172, 18.286], ["B", 3.056, 1.741, 18.664], ["B", 4.802, 1.741, 18.664], ["Ti", 1.31, 3.308, 19.033], ["B", 4.803, 4.877, 19.395], ["B", 3.056, 4.877, 19.395], ["Ti", 6.549, 6.446, 19.76], ["B", 2.183, 1.393, 20.133], ["B", 5.676, 1.393, 20.133], ["Ti", 3.929, 2.963, 20.504], ["B", 2.183, 4.533, 20.869], ["B", 5.675, 4.533, 20.869], ["Ti", 3.929, 6.099, 21.239], ["B", 4.803, 1.049, 21.606], ["B", 3.055, 1.049, 21.606], ["Ti", 1.31, 2.614, 21.971]], "upper_crystal": {"fills_the_heights_above_A": 22.159, "vectors_A": [[-5.2391, 0.0, 0.0], [2.6195, -6.6194, 0.0], [0.0, 3.1369, 0.7362]], "atoms_A": [["Ti", 1.31, 3.31, 19.03], ["B", 2.183, 4.533, 20.87], ["B", 0.437, 4.533, 20.87]]}}, "run_times": ["r²SCAN relaxation between two leads, in our DFT code (134 atoms): 119 s on 32 vCPUs (Intel Xeon).", "r²SCAN transmission in our DFT code (280 atoms): 170 s on one H100.", "PBEsol transmission in our DFT code (280 atoms): 169 s on one H100.", "LAK transmission in our DFT code (280 atoms): 206 s on one H100."]}